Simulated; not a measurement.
{"series": "Ions by the loss of O from MO2(NMe2), in the gas", "what_changes": "the central atom, M", "about": "These values are gathered from the members' own records, and the series may have further members that aren't given here. A pair of members is compared in the methods that have both. The methods disagree on it if two put it in opposite orders, each by more than any stated margin, and it's otherwise too close to tell if one is within that margin. Signs are counted likewise. A percentage is null where the mean size is within the margin. Agreement between methods doesn't show that they're right.", "quantities": [{"quantity": "the threshold at 0 K of dissociative attachment, with the electron on what is lost, in eV", "methods_and_checks": ["A threshold is the least energy that an electron has to bring for the parts at rest, with no barrier or resonance calculated, and a negative one means that the step gives out energy. Single points in PySCF, in a triple-zeta basis with diffuse functions (quadruple zeta for CCSD(T)), on ωB97X-D3(BJ) structures, with a shared spin–orbit shift and, unless the value is vertical, zero-point energy. A member may never have been made. Each ion has the lowest form that any start reached. Other isomers weren't searched for, and may lie lower. Thresholds of attachment aren't checked against measurements."], "members": [{"member": "e⁻ + MoO2(NMe2) → MoO(NMe2) + O⁻", "ωB97M-V": 5.04, "PBE0-D3(BJ)": 5.07, "r²SCAN-D4": 5.34, "B2GP-PLYP-D3(BJ)": 5.51, "CCSD(T)": 5.38}, {"member": "e⁻ + WO2(NMe2) → WO(NMe2) + O⁻", "ωB97M-V": 5.98, "PBE0-D3(BJ)": 5.98, "r²SCAN-D4": 6.22, "B2GP-PLYP-D3(BJ)": 6.36, "CCSD(T)": 6.17}, {"member": "e⁻ + ReO2(NMe2) → ReO(NMe2) + O⁻", "ωB97M-V": 5.64, "PBE0-D3(BJ)": 5.78, "r²SCAN-D4": 6.02, "B2GP-PLYP-D3(BJ)": 6.14, "CCSD(T)": 5.97}], "agreement": {"margin": 0.05, "all methods": {"on_each_member's_sign": {"agree": 3, "disagree": 0}, "on_each_pair's_order": {"agree": 3, "disagree": 0}}, "PBE0-D3(BJ) against ωB97M-V": {"on_each_member's_sign": {"agree": 3, "disagree": 0}, "on_each_pair's_order": {"agree": 3, "disagree": 0}, "mean_difference": 0.0567, "mean_absolute_difference_as_percent_of_the_mean_size": 1.0, "mean_absolute_difference_in_changes_between_members_as_percent_of_their_mean_size": 14.9}, "r²SCAN-D4 against ωB97M-V": {"on_each_member's_sign": {"agree": 3, "disagree": 0}, "on_each_pair's_order": {"agree": 3, "disagree": 0}, "mean_difference": 0.307, "mean_absolute_difference_as_percent_of_the_mean_size": 5.5, "mean_absolute_difference_in_changes_between_members_as_percent_of_their_mean_size": 14.9}, "B2GP-PLYP-D3(BJ) against ωB97M-V": {"on_each_member's_sign": {"agree": 3, "disagree": 0}, "on_each_pair's_order": {"agree": 3, "disagree": 0}, "mean_difference": 0.45, "mean_absolute_difference_as_percent_of_the_mean_size": 8.1, "mean_absolute_difference_in_changes_between_members_as_percent_of_their_mean_size": 12.8}, "CCSD(T) against ωB97M-V": {"on_each_member's_sign": {"agree": 3, "disagree": 0}, "on_each_pair's_order": {"agree": 3, "disagree": 0}, "mean_difference": 0.287, "mean_absolute_difference_as_percent_of_the_mean_size": 5.2, "mean_absolute_difference_in_changes_between_members_as_percent_of_their_mean_size": 16.0}}}, {"quantity": "the threshold at 0 K of dissociative ionisation, in eV", "methods_and_checks": ["A threshold is the least energy that an electron has to bring for the parts at rest, with no barrier or resonance calculated, and a negative one means that the step gives out energy. Single points in PySCF, in a triple-zeta basis with diffuse functions (quadruple zeta for CCSD(T)), on ωB97X-D3(BJ) structures, with a shared spin–orbit shift and, unless the value is vertical, zero-point energy. A member may never have been made. Each ion has the lowest form that any start reached. Other isomers weren't searched for, and may lie lower. The check that follows covers only the members that are marked as within it. On 16 measured thresholds of dissociative ionisation (of halomethanes, three hydrides and three carbonyls), ωB97M-V is off by a mean of 0.25 eV (2.1%), which passes the limit of 3% that was set beforehand, as do its trends."], "members": [{"member": "e⁻ + MoO2(NMe2) → MoO(NMe2)⁺ + O + 2 e⁻", "note": "ωB97M-V is 0.37 eV from CCSD(T) for this value, so the main value is unsure. CCSD(T) is unsure, since its triples move it by 0.61 eV for this value.", "ωB97M-V": 13.62, "PBE0-D3(BJ)": 13.62, "r²SCAN-D4": 14.09, "B2GP-PLYP-D3(BJ)": 13.95, "CCSD(T)": 13.99}, {"member": "e⁻ + WO2(NMe2) → WO(NMe2)⁺ + O + 2 e⁻", "note": "The methods disagree on the spin of WO(NMe2)⁺: the triplet is lower in PBE0-D3(BJ) and r²SCAN-D4, by up to 0.11 eV. The relaxed WO(NMe2)⁺ is taken as the singlet in every method. In ωB97M-V, WO(NMe2)⁺ is a mixture of spins (⟨S²⟩ is 0.53, against 0.00 for a pure singlet), and no energy is corrected for that.", "ωB97M-V": 14.64, "PBE0-D3(BJ)": 14.59, "r²SCAN-D4": 14.82, "B2GP-PLYP-D3(BJ)": 14.7, "CCSD(T)": 14.66}, {"member": "e⁻ + ReO2(NMe2) → ReO(NMe2)⁺ + O + 2 e⁻", "note": "CCSD(T) is unsure, since its triples move it by 0.61 eV for this value.", "ωB97M-V": 14.59, "PBE0-D3(BJ)": 14.35, "r²SCAN-D4": 14.65, "B2GP-PLYP-D3(BJ)": 14.8, "CCSD(T)": 14.69}], "agreement": {"margin": 0.05, "all methods": {"on_each_member's_sign": {"agree": 3, "disagree": 0}, "on_each_pair's_order": {"agree": 2, "disagree": 1}}, "PBE0-D3(BJ) against ωB97M-V": {"on_each_member's_sign": {"agree": 3, "disagree": 0}, "on_each_pair's_order": {"agree": 2, "disagree": 0, "too_close_to_tell": 1}, "mean_difference": -0.0967, "mean_absolute_difference_as_percent_of_the_mean_size": 0.7, "mean_absolute_difference_in_changes_between_members_as_percent_of_their_mean_size": 23.5}, "r²SCAN-D4 against ωB97M-V": {"on_each_member's_sign": {"agree": 3, "disagree": 0}, "on_each_pair's_order": {"agree": 2, "disagree": 0, "too_close_to_tell": 1}, "mean_difference": 0.237, "mean_absolute_difference_as_percent_of_the_mean_size": 1.7, "mean_absolute_difference_in_changes_between_members_as_percent_of_their_mean_size": 40.2}, "B2GP-PLYP-D3(BJ) against ωB97M-V": {"on_each_member's_sign": {"agree": 3, "disagree": 0}, "on_each_pair's_order": {"agree": 2, "disagree": 0, "too_close_to_tell": 1}, "mean_difference": 0.2, "mean_absolute_difference_as_percent_of_the_mean_size": 1.4, "mean_absolute_difference_in_changes_between_members_as_percent_of_their_mean_size": 26.5}, "CCSD(T) against ωB97M-V": {"on_each_member's_sign": {"agree": 3, "disagree": 0}, "on_each_pair's_order": {"agree": 2, "disagree": 0, "too_close_to_tell": 1}, "mean_difference": 0.163, "mean_absolute_difference_as_percent_of_the_mean_size": 1.1, "mean_absolute_difference_in_changes_between_members_as_percent_of_their_mean_size": 34.3}}}, {"quantity": "the threshold at 0 K of dissociative attachment, with the electron on what remains, in eV", "methods_and_checks": ["A threshold is the least energy that an electron has to bring for the parts at rest, with no barrier or resonance calculated, and a negative one means that the step gives out energy. Single points in PySCF, in a triple-zeta basis with diffuse functions (quadruple zeta for CCSD(T)), on ωB97X-D3(BJ) structures, with a shared spin–orbit shift and, unless the value is vertical, zero-point energy. A member may never have been made. Each ion has the lowest form that any start reached. Other isomers weren't searched for, and may lie lower. Thresholds of attachment aren't checked against measurements."], "members": [{"member": "e⁻ + MoO2(NMe2) → MoO(NMe2)⁻ + O", "note": "In the reference determinant of B2GP-PLYP-D3(BJ), MoO(NMe2)⁻ is a mixture of spins (⟨S²⟩ is 2.22, against 2.00 for a pure triplet), which makes B2GP-PLYP-D3(BJ) less sure.", "ωB97M-V": 5.65, "PBE0-D3(BJ)": 5.81, "r²SCAN-D4": 6.24, "B2GP-PLYP-D3(BJ)": 6.16, "CCSD(T)": 5.92}, {"member": "e⁻ + WO2(NMe2) → WO(NMe2)⁻ + O", "note": "The methods disagree on the spin of WO(NMe2)⁻: the singlet is lower in r²SCAN-D4, by up to 0.02 eV. The relaxed WO(NMe2)⁻ is taken as the triplet in every method.", "ωB97M-V": 6.2, "PBE0-D3(BJ)": 6.37, "r²SCAN-D4": 6.85, "B2GP-PLYP-D3(BJ)": 6.6, "CCSD(T)": 6.36}, {"member": "e⁻ + ReO2(NMe2) → ReO(NMe2)⁻ + O", "ωB97M-V": 5.87, "PBE0-D3(BJ)": 5.97, "r²SCAN-D4": 6.37, "B2GP-PLYP-D3(BJ)": 6.27, "CCSD(T)": 6.03}], "agreement": {"margin": 0.05, "all methods": {"on_each_member's_sign": {"agree": 3, "disagree": 0}, "on_each_pair's_order": {"agree": 3, "disagree": 0}}, "PBE0-D3(BJ) against ωB97M-V": {"on_each_member's_sign": {"agree": 3, "disagree": 0}, "on_each_pair's_order": {"agree": 3, "disagree": 0}, "mean_difference": 0.143, "mean_absolute_difference_as_percent_of_the_mean_size": 2.4, "mean_absolute_difference_in_changes_between_members_as_percent_of_their_mean_size": 12.7}, "r²SCAN-D4 against ωB97M-V": {"on_each_member's_sign": {"agree": 3, "disagree": 0}, "on_each_pair's_order": {"agree": 3, "disagree": 0}, "mean_difference": 0.58, "mean_absolute_difference_as_percent_of_the_mean_size": 9.8, "mean_absolute_difference_in_changes_between_members_as_percent_of_their_mean_size": 27.3}, "B2GP-PLYP-D3(BJ) against ωB97M-V": {"on_each_member's_sign": {"agree": 3, "disagree": 0}, "on_each_pair's_order": {"agree": 3, "disagree": 0}, "mean_difference": 0.437, "mean_absolute_difference_as_percent_of_the_mean_size": 7.4, "mean_absolute_difference_in_changes_between_members_as_percent_of_their_mean_size": 20.0}, "CCSD(T) against ωB97M-V": {"on_each_member's_sign": {"agree": 3, "disagree": 0}, "on_each_pair's_order": {"agree": 3, "disagree": 0}, "mean_difference": 0.197, "mean_absolute_difference_as_percent_of_the_mean_size": 3.3, "mean_absolute_difference_in_changes_between_members_as_percent_of_their_mean_size": 20.0}}}]}